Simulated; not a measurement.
{"formula": "Y2PdGa", "space_group": "P2_1/m", "property": "electric field gradients and quadrupole couplings", "method": {"name": "r²SCAN", "program": "our DFT code", "known_error": "In our tests on 74 crystals, 83 quadrupole couplings of various elements lay typically 10% from the measured ones, and within 25% four times in five, though small ones can be far off."}, "notes": ["The gradients are for atoms at rest. Vzz is the tensor's principal value of largest size. A coupling is the size of eQVzz/h, for the isotope's tabulated quadrupole moment Q (Stone, IAEA, INDC(NDS)-0833, 2021). A site's number counts its element's sites in the structure's order.", "The gradient at Pd is what is left of large parts that cancel. In our repeats of gradients over 0.3 × 10²¹ V/m² that passed our other checks, our DFT code's and VASP's sizes differed by over a quarter at 3 of 36 sites of Pd and 12 of 55 of Pt."], "caution": "Some of these results are doubtful; see the notes after them.", "values": {"sites": {"Y1": {"Vzz_1e21_V_per_m2": 2.78, "asymmetry": 1.0}, "Y2": {"Vzz_1e21_V_per_m2": 3.9, "asymmetry": 0.33}, "Pd": {"Vzz_1e21_V_per_m2": 10.5, "asymmetry": 0.44, "isotope": "105Pd", "quadrupole_coupling_size_MHz": 168, "highest_NQR_line_MHz": 48.6}, "Ga": {"Vzz_1e21_V_per_m2": 5.29, "asymmetry": 0.59, "Vzz_axis": "at 77° to its shortest bond (to Pd)", "isotope": "69Ga", "quadrupole_coupling_size_MHz": 21.9, "highest_NQR_line_MHz": 11.6}}}, "structure": {"cell": {"a": 5.924, "b": 4.481, "c": 7.485, "beta": 111.75}, "sites": [["Y", "2e", 0.1803, 0.25, 0.4142], ["Y", "2e", 0.7176, 0.25, 0.927], ["Pd", "2e", 0.1597, 0.25, 0.7946], ["Ga", "2e", 0.6208, 0.25, 0.2979]], "relaxed_in": "r²SCAN", "starting_structure": "a calculated one from the Alexandria database"}, "ground_state": {"method": "r²SCAN", "program": "our DFT code", "energy_above_hull_meV_per_atom": 45, "magnetic_order": "none"}, "notes_on_the_results": {"notes": ["By Löwdin's projections, Ga's p orbital along the axis of Vzz holds 0.85 electrons, and the two across it 0.92 each on average. These counts move charge from anions to cations, so they compare only between sites with like neighbours, and to about 0.03 electron. In our tests an imbalance of under 0.2 electron followed the gradient poorly.", "At Y1, Y2 and Pd, a coarser mesh of k-points may change the gradient by up to a quarter, or by 0.04 × 10²¹ V/m² where it is small.", "Where the asymmetry is near 1, Vzz's sign and axis say little."]}, "run_times": {"this_property": ["Our DFT code, r²SCAN single point with electric field gradients, 2 runs (8 atoms): 17 s (1,080 k-points) and 31 s (2,112 k-points) on 16 vCPUs (AMD EPYC).", "Our DFT code, r²SCAN single point (8 atoms, 490 k-points): 18 s on 16 vCPUs (AMD EPYC).", "Together these used 18 vCPU-minutes."]}}